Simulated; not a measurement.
{"material": "amorphous SiO₂/largely crystalline HfO₂ with an oxide layer of 50% Lu and 50% Mg", "family": "dipole layers between amorphous silica and largely crystalline hafnia", "design": {"dopant": "Mg", "codopant": "Lu", "share": 50}, "added_cations_1e14_per_cm2": {"Lu": 3.63, "Mg": 3.63}, "method": "Learned potentials made this structure. NEP89 quenched the two films, and PET-MAD relaxed them, and then, with every mass set to 25 u, melted the middle of the stack at 5000 K, held it at 3200 K for 4.5 ps, cooled it to 1400 K in 9 ps and then to 100 K, and relaxed it. r²SCAN at 500 eV (PAW, Γ point, dipole correction) then relaxed it for up to 12 steps, towards 0.12 eV/Å. Atoms tagged 0 stayed where the potentials put them, and those tagged 2 moved as one body. The undoped stacks' and crystalline oxides' values were calculated beforehand in the DFT code, with the same PAW files. A threshold shift is the vacuum step of a blank, which is the same stack with a layer of HfO₂, less this stack's.", "check_against_measurements": "This method missed its check: for six elements, differences between mean shifts were 0.32 V off, where 0.25 was allowed and predicting no change gives 0.44. That supports a large change's direction, and not its size. The other quantities are unchecked. No measured shift was compared for Lu.", "limits": "There is no silicon channel, gate metal or fixed charge, and the layer was put at the interface by hand. The potentials have no explicit long-range electrostatics. PET-MAD's energies favour large dipoles more than r²SCAN's do, so it probably exaggerates differences between layers. The slab's free faces can set its gap. The melt's height is fixed by an assumed volume for each oxide, which the added thickness mostly repeats.", "note": "This is one small glass. Its step scatters from glass to glass by 0.6 to 1.2 V, depending on the layer, so only the mean of many is a prediction. A state's shares are as the DFT code divides it among the atoms, and another division would give other shares.", "zero_of_the_shifts": "The blank only adds HfO₂ to HfO₂, which should shift nothing, yet its vacuum step lies 0.26 ± 0.05 V from that of the stack with no layer, for an unknown cause. So the zero of these shifts is unsure by about that much, and those from the blank were mostly more negative than the measured ones.", "threshold_shift_of_all_cells_V": {"mean": -0.289, "standard_error": 0.077, "cells": 128, "mean_from_the_stack_with_no_layer": -0.025}, "r2SCAN": {"vacuum_step_hafnia_less_silica_eV": -2.583, "slab_gap_eV": 2.969, "highest_filled_state_shares": {"O": 0.95, "Si": 0.02, "Hf": 0.01, "Mg": 0.01, "Lu": 0.02}, "lowest_empty_state_shares": {"O": 0.4, "Si": 0.0, "Hf": 0.6, "Mg": 0.01, "Lu": 0.0}, "threshold_shift_V": 0.726, "largest_force_left_eV_per_angstrom": 0.073, "dopants": {"Lu": {"effective_coordination_number": 5.0, "oxygen_bond_angstrom": 2.197, "share_of_its_oxygens_on_Si": 0.67, "share_of_its_oxygens_on_Hf": 0.39}, "Mg": {"effective_coordination_number": 4.1, "oxygen_bond_angstrom": 1.991, "share_of_its_oxygens_on_Si": 0.37, "share_of_its_oxygens_on_Hf": 0.68}}, "Si_O_Si_bridges": 40, "oxygens_on_one_Si": 16, "O_O_bonds": 0}, "structure_from_the_learned_potentials": {"cell_angstrom": [10.5, 10.5, 29.0], "elements": "O O Si O Si O O O O O Si Si O O O O O O O Si O O Si O O O O O Si O O O O Si O Si O Si O O Si O O O Si O O O Si O Si Si Si Si Si O O O O O O O O O Si Si Si Si O Si O Si Hf O O O Hf Hf O O O O O O Hf Hf O O O O O O O O O O O O O O O Hf Hf O O Hf Hf O O Hf Hf O O O Hf O O Hf Hf Hf O Hf O O O O O Hf O O Hf Hf O Hf O O O O Hf Hf O O Hf Hf O Mg Lu O Lu O Lu O O Mg Mg Lu O O O O O Mg", "tags": "000100110111100000111011001101010000010101100100101111111100111110000000112212212121222121111221222222112111122221221122112121122211211112121112111111111111111111", "positions_angstrom": [[3.497, 2.172, 6.516], [4.709, 10.22, 8.843], [0.591, 2.062, 8.878], [7.562, 2.646, 9.581], [2.102, 1.363, 6.526], [1.678, 7.81, 5.418], [9.897, 4.054, 12.328], [8.019, 0.528, 15.062], [9.574, 1.588, 8.534], [8.669, 0.633, 10.786], [6.968, 4.056, 9.954], [9.234, 5.386, 11.725], [5.548, 3.855, 10.716], [1.025, 2.388, 5.861], [9.637, 4.157, 6.609], [4.038, 8.484, 6.07], [7.383, 0.137, 8.485], [5.687, 0.768, 6.676], [5.049, 0.749, 11.326], [4.236, 3.336, 9.833], [0.589, 5.489, 14.222], [10.448, 8.305, 9.151], [4.392, 10.004, 10.473], [7.736, 4.856, 11.164], [1.365, 6.654, 7.799], [8.922, 6.267, 8.23], [8.034, 7.735, 10.227], [2.244, 7.258, 9.956], [2.509, 8.99, 6.176], [0.221, 9.988, 11.968], [2.26, 10.498, 5.651], [5.08, 8.628, 11.199], [4.19, 7.248, 8.447], [8.236, 1.189, 9.353], [9.948, 6.637, 5.884], [6.011, 10.142, 7.818], [7.526, 5.428, 6.189], [3.515, 6.289, 9.591], [5.747, 3.474, 6.591], [5.747, 9.894, 15.133], [4.978, 2.168, 7.131], [10.046, 6.052, 10.532], [6.385, 4.838, 17.492], [4.911, 2.234, 8.774], [9.001, 5.64, 6.738], [4.167, 6.18, 11.066], [5.216, 6.1, 6.551], [1.629, 1.094, 8.075], [9.365, 3.071, 13.518], [0.963, 3.523, 8.238], [4.482, 7.372, 12.147], [9.314, 7.175, 9.528], [7.266, 9.542, 14.518], [4.123, 1.802, 12.197], [9.814, 6.558, 14.359], [3.336, 2.634, 10.963], [3.565, 4.685, 9.149], [4.921, 2.85, 13.105], [6.573, 4.87, 8.644], [2.074, 9.091, 7.729], [2.906, 0.328, 17.605], [2.85, 9.88, 10.785], [9.79, 1.633, 12.956], [3.137, 0.988, 13.201], [10.11, 0.868, 11.519], [6.244, 4.941, 7.037], [4.938, 7.596, 7.079], [1.471, 7.997, 8.724], [6.199, 8.6, 7.351], [1.042, 6.544, 6.2], [1.518, 5.007, 5.916], [0.704, 3.779, 6.636], [9.985, 9.738, 19.23], [4.859, 10.327, 19.936], [6.504, 6.62, 21.766], [10.004, 4.097, 21.577], [6.454, 5.672, 19.231], [8.254, 5.504, 22.059], [8.249, 9.384, 23.512], [4.765, 2.262, 16.014], [6.504, 4.095, 21.575], [8.399, 5.515, 19.9], [3.003, 6.619, 21.768], [1.459, 6.356, 16.566], [4.753, 5.505, 22.058], [1.252, 0.257, 22.044], [8.257, 6.945, 23.579], [7.801, 3.494, 13.836], [10.003, 1.376, 21.758], [8.208, 8.55, 15.364], [7.369, 9.474, 12.97], [5.089, 2.624, 19.23], [4.648, 5.261, 20.015], [4.751, 9.384, 23.516], [4.753, 6.944, 23.582], [0.995, 5.526, 19.864], [6.5, 9.348, 21.563], [4.752, 4.131, 23.528], [10.004, 6.622, 21.757], [4.751, 1.689, 23.573], [10.004, 9.35, 21.561], [6.504, 8.094, 23.149], [2.021, 6.603, 18.37], [3.361, 7.981, 18.546], [3.003, 9.345, 21.562], [6.381, 1.008, 16.113], [10.224, 3.838, 19.421], [10.232, 0.104, 17.488], [1.259, 0.094, 19.888], [1.252, 5.505, 22.057], [10.004, 8.092, 23.144], [1.254, 4.131, 23.529], [1.253, 1.688, 23.575], [9.84, 3.295, 15.068], [3.003, 8.094, 23.149], [3.002, 1.371, 21.757], [8.892, 5.898, 15.544], [4.53, 4.235, 16.256], [10.003, 2.838, 23.156], [6.503, 2.837, 23.155], [3.066, 4.891, 15.166], [6.984, 1.907, 19.027], [8.252, 4.13, 23.531], [0.189, 7.911, 14.503], [3.001, 4.095, 21.573], [6.521, 0.157, 17.914], [0.616, 8.043, 18.921], [4.751, 0.255, 22.043], [1.248, 6.943, 23.579], [6.503, 1.372, 21.76], [7.897, 4.241, 15.893], [3.434, 3.602, 19.554], [8.253, 1.688, 23.577], [3.068, 9.766, 19.237], [1.484, 2.82, 19.276], [8.123, 0.274, 19.912], [6.026, 7.491, 18.841], [1.252, 9.383, 23.515], [0.969, 4.353, 15.914], [8.253, 0.258, 22.043], [8.504, 8.349, 19.301], [1.488, 10.19, 14.837], [6.656, 9.228, 19.409], [3.003, 2.837, 23.153], [5.819, 6.765, 12.825], [9.744, 6.902, 19.714], [9.972, 9.82, 15.417], [3.244, 4.733, 17.922], [2.943, 1.015, 15.418], [0.564, 1.81, 10.509], [2.05, 9.63, 12.756], [6.072, 4.738, 15.081], [1.771, 2.543, 16.254], [1.266, 1.408, 17.846], [7.109, 8.083, 11.803], [6.077, 4.552, 12.933], [7.446, 2.506, 17.097], [3.216, 7.705, 13.126], [8.913, 6.43, 12.947], [10.146, 4.306, 17.513], [8.569, 2.829, 19.579], [2.116, 6.728, 14.59]]}, "structure_after_r2SCAN": {"cell_angstrom": [10.5, 10.5, 29.0], "elements": "O O Si O Si O O O O O Si Si O O O O O O O Si O O Si O O O O O Si O O O O Si O Si O Si O O Si O O O Si O O O Si O Si Si Si Si Si O O O O O O O O O Si Si Si Si O Si O Si Hf O O O Hf Hf O O O O O O Hf Hf O O O O O O O O O O O O O O O Hf Hf O O Hf Hf O O Hf Hf O O O Hf O O Hf Hf Hf O Hf O O O O O Hf O O Hf Hf O Hf O O O O Hf Hf O O Hf Hf O Mg Lu O Lu O Lu O O Mg Mg Lu O O O O O Mg", "tags": "000100110111100000111011001101010000010101100100101111111100111110000000112212212121222121111221222222112111122221221122112121122211211112121112111111111111111111", "positions_angstrom": [[3.497, 2.172, 6.516], [4.709, 10.22, 8.843], [0.591, 2.062, 8.878], [7.567, 2.644, 9.578], [2.102, 1.363, 6.526], [1.678, 7.81, 5.418], [10.047, 4.134, 12.289], [8.267, 0.747, 14.947], [9.574, 1.588, 8.534], [8.702, 0.662, 10.799], [7.019, 4.071, 9.938], [9.346, 5.431, 11.663], [5.6, 3.896, 10.704], [1.025, 2.388, 5.861], [9.637, 4.157, 6.609], [4.038, 8.484, 6.07], [7.383, 0.137, 8.485], [5.687, 0.768, 6.676], [5.16, 0.806, 11.267], [4.278, 3.368, 9.822], [0.888, 5.693, 14.056], [10.448, 8.305, 9.151], [4.466, 10.045, 10.466], [7.84, 4.852, 11.138], [1.365, 6.654, 7.799], [8.922, 6.267, 8.23], [8.073, 7.702, 10.243], [2.247, 7.267, 9.959], [2.509, 8.99, 6.176], [0.261, 10.062, 12.036], [2.26, 10.498, 5.651], [5.228, 8.69, 11.127], [4.19, 7.248, 8.447], [8.236, 1.189, 9.353], [9.948, 6.637, 5.884], [6.011, 10.142, 7.818], [7.526, 5.428, 6.189], [3.522, 6.309, 9.596], [5.747, 3.474, 6.591], [5.965, 10.206, 15.236], [4.978, 2.168, 7.131], [10.136, 6.044, 10.441], [6.865, 5.179, 17.385], [4.911, 2.234, 8.774], [9.001, 5.64, 6.738], [4.223, 6.244, 11.049], [5.216, 6.1, 6.551], [1.629, 1.094, 8.075], [9.535, 3.182, 13.502], [0.963, 3.523, 8.238], [4.645, 7.447, 12.065], [9.339, 7.169, 9.505], [7.446, 9.747, 14.561], [4.263, 1.856, 12.158], [10.11, 6.74, 14.186], [3.41, 2.689, 10.99], [3.58, 4.704, 9.165], [5.078, 2.868, 13.107], [6.573, 4.87, 8.644], [2.074, 9.091, 7.729], [3.385, 0.585, 17.513], [2.939, 9.894, 10.826], [9.887, 1.724, 12.954], [3.28, 1.024, 13.136], [10.144, 0.92, 11.526], [6.244, 4.941, 7.037], [4.938, 7.596, 7.079], [1.471, 7.997, 8.724], [6.199, 8.6, 7.351], [1.042, 6.544, 6.2], [1.518, 5.007, 5.916], [0.704, 3.779, 6.636], [10.508, 10.046, 19.125], [5.377, 10.615, 19.825], [7.064, 6.957, 21.65], [10.564, 4.434, 21.46], [6.988, 6.026, 19.103], [8.813, 5.841, 21.942], [8.809, 9.721, 23.396], [5.096, 2.545, 15.996], [7.063, 4.432, 21.458], [8.933, 5.84, 19.79], [3.563, 6.956, 21.651], [1.893, 6.622, 16.375], [5.313, 5.842, 21.942], [1.812, 0.594, 21.928], [8.816, 7.282, 23.462], [7.978, 3.614, 13.839], [10.562, 1.713, 21.642], [8.43, 8.809, 15.418], [7.378, 9.563, 13.024], [5.618, 2.951, 19.168], [5.201, 5.595, 19.897], [5.31, 9.722, 23.4], [5.313, 7.281, 23.465], [1.546, 5.864, 19.755], [7.06, 9.685, 21.446], [5.311, 4.468, 23.411], [10.563, 6.959, 21.64], [5.311, 2.026, 23.456], [10.563, 9.688, 21.444], [7.064, 8.431, 23.032], [2.478, 6.906, 18.163], [3.844, 8.248, 18.39], [3.563, 9.682, 21.446], [6.736, 1.342, 16.064], [10.798, 4.152, 19.322], [10.65, 0.414, 17.392], [1.791, 0.393, 19.777], [1.812, 5.842, 21.941], [10.563, 8.429, 23.027], [1.814, 4.468, 23.413], [1.812, 2.025, 23.459], [10.112, 3.512, 14.995], [3.563, 8.431, 23.033], [3.562, 1.708, 21.64], [9.248, 6.136, 15.44], [4.806, 4.496, 16.115], [10.563, 3.175, 23.04], [7.062, 3.174, 23.038], [3.356, 5.048, 14.981], [7.525, 2.236, 18.936], [8.811, 4.468, 23.414], [0.412, 8.139, 14.273], [3.561, 4.432, 21.457], [7.052, 0.497, 17.842], [1.116, 8.355, 18.755], [5.311, 0.592, 21.926], [1.808, 7.28, 23.462], [7.062, 1.709, 21.644], [8.146, 4.557, 15.79], [3.974, 3.945, 19.448], [8.812, 2.026, 23.46], [3.59, 10.023, 19.121], [2.04, 3.125, 19.176], [8.674, 0.607, 19.811], [6.546, 7.838, 18.716], [1.811, 9.72, 23.398], [1.309, 4.537, 15.738], [8.812, 0.595, 21.927], [9.028, 8.661, 19.255], [1.798, 10.324, 14.903], [7.192, 9.556, 19.299], [3.562, 3.174, 23.036], [5.977, 6.813, 12.721], [10.28, 7.216, 19.604], [10.233, 10.047, 15.316], [3.719, 5.069, 17.815], [3.352, 1.141, 15.311], [0.592, 1.836, 10.506], [2.125, 9.68, 12.778], [6.323, 5.042, 14.975], [2.161, 2.756, 16.104], [1.75, 1.68, 17.749], [7.243, 8.191, 11.818], [6.214, 4.607, 12.86], [7.861, 2.829, 16.996], [3.441, 7.854, 13.08], [9.104, 6.524, 12.858], [10.731, 4.649, 17.446], [9.137, 3.148, 19.429], [2.427, 6.886, 14.456]]}, "run_times": ["melt and quench of 2 cells with the learned potential PET-MAD, 64 runs (162 atoms): 2,270 to 4,951 s each on 4 vCPUs (AMD EPYC, Intel Xeon).", "r²SCAN relaxation, 128 runs (162 atoms): 87 to 965 s each on 16 vCPUs (AMD EPYC, Intel Xeon).", "HSE06 single point, 4 runs (162 atoms): 624 to 1,263 s each on 16 vCPUs (AMD EPYC, Intel Xeon)."]}